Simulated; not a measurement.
{"formula": "PH4Br", "space_group": "P4/nmm", "property": "refractive index and optical absorption", "method": {"name": "r²SCAN+rVV10 by independent particles, moved to HSE06's gap, without excitons, local fields, phonons or spin–orbit coupling", "program": "dft", "known_error": "In our tests on three crystals of molecules or rare-gas atoms the refractive index was 6 to 9% too high, partly because their relaxed cells are denser than the measured ones."}, "notes": ["The onsets rest on HSE06's gap, which is too narrow in such crystals, and leave out excitons, which lower a real edge and so take back much of that error, or reverse it. In our two tests, that gap lay 0.3 and 0.4 eV above the measured edge of absorption.", "The remaining notes are on the crystal's structure and ground state.", "In a crystal of molecules, the gap in r²SCAN+rVV10 was typically 35 to 45% narrower than by G₀W₀ in our tests."], "caution": "Some of these results are doubtful; see the notes after them.", "values": {"refractive_index_at_long_wavelengths": 1.92, "electronic_permittivity": 3.7, "refractive_index_at_589_nm": 1.97, "refractive_index_at_589_nm_by_polarisation": {"across c": 1.96, "along c": 2.0}, "birefringence_at_long_wavelengths": 0.032, "birefringence_at_589_nm": 0.036, "abbe_number": 27, "onset_of_direct_absorption_at_1_per_μm_eV": 5.47, "onset_above_band_gap_eV": 0.16, "onset_of_direct_absorption_at_10_per_μm_eV": 5.68, "direct_absorption_at_589_nm_per_μm": 0, "efficiency_of_an_ideal_solar_cell_0.5_μm_thick_by_direct_absorption_percent": 0.0}, "structure": {"origin_choice": 2, "cell": {"a": 5.921, "c": 4.353}, "sites": [["P", "2a", 0.75, 0.25, 0], ["H", "8i", 0.25, 0.5579, 0.1895], ["Br", "2c", 0.25, 0.25, 0.6145]], "relaxed_in": "r²SCAN+rVV10", "starting_structure": "a calculated one from the Materials Project"}, "ground_state": {"method": "r²SCAN+rVV10", "program": "dft", "energy_above_hull_meV_per_atom": 0, "magnetic_order": "none"}, "notes_on_the_results": {"notes": ["Every transition is moved up by 0.73 eV, which makes the least direct gap 5.42 eV, as in HSE06. The band gap in HSE06 is 5.31 eV, and without phonons nothing is absorbed between the two.", "The transition across r²SCAN+rVV10's least direct gap, at A, is allowed: its Kane energy 2|p|²/m is 1.60 eV, as a mean over polarisations (0.00 across c and 4.8 along c). Several states lie at each end, and the Kane energy is summed over those at one end. Another strong transition lies only 0.09 eV higher, and isn't counted.", "The polarisations' onsets lie close together: their spread, from where one reaches 1 per μm to where all do, is 0.08 eV.", "Up to 12 eV, the mean ε₂, smoothed by 0.1 eV, has a peak of 9.1 at 6.6 eV.", "Spin–orbit coupling, which is left out, narrows the least direct gap by 0.12 eV, and may move the onsets by as much."]}, "run_times": {"this_property": ["HSE06 single point with band energies (12 atoms, 54 k-points, bands at 6 k-points): 10 s on 16 vCPUs (AMD EPYC).", "r²SCAN+rVV10 single point with independent-particle optics (12 atoms, 175 k-points, 51 bands, k·p interpolation between the k-points): 24 s on 4 vCPUs (AMD EPYC).", "r²SCAN+rVV10 single point with independent-particle optics (12 atoms, 175 k-points, 1 k-point for the optics, 23 empty bands): 10 s on 4 vCPUs (AMD EPYC).", "Together these used 4.9 vCPU-minutes."]}}